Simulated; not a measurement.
{"formula": "Ti5Se4", "space_group": "I4/m", "property": "a calculation that gave no result", "of": {"calculation": "quasi-harmonic phonons", "settings": {"functional": "r2SCAN", "axes": true}}, "method": {"name": "quasi-harmonic phonons, for the crystal as relaxed in r²SCAN", "program": "dft"}, "caution": "Some of these results are doubtful; see the notes after them.", "structure": {"cell": {"a": 9.73, "c": 3.509}, "sites": [["Ti", "2a", 0, 0, 0], ["Ti", "8h", 0.3064, 0.3761, 0], ["Se", "8h", 0.0607, 0.2702, 0]], "relaxed_in": "r²SCAN", "starting_structure": "a calculated one from the Materials Project"}, "ground_state": {"method": "r²SCAN", "program": "dft", "energy_above_hull_meV_per_atom": 0, "magnetic_order": "antiferromagnetic", "kind_of_order_is_decided_in_this_method": false}, "notes_on_the_results": {"notes": ["The expansion isn't settled, since in at least one of its runs a moment ended 0.4 μB from its value in the relaxed crystal, because either the moments are delicate or that run settled in another magnetic state.", "The remaining notes are on the crystal's structure and ground state.", "The magnetic order is undecided, since the lowest states are too close to rank with confidence. Only some starts reach its moments, and DFT often gives such a metal moments that the real one lacks, so this one's may not be real.", "In its magnetic order, a distortion strains the crystal by up to 1.4% and shifts atoms by up to 0.05 Å, which is averaged out in the structure that is given."]}, "run_times": {"this_calculation": ["The learned potential PET-OMat, relaxation, and quasi-harmonic phonons in supercells (9-atom unit cell): 70 s on 4 vCPUs (AMD EPYC).", "r²SCAN single point, 42 runs (18 atoms, 180 k-points, spin-polarised): 85 s to 3.1 min each on 16 vCPUs (AMD EPYC), summing to 1.7 h.", "Together these used 27 vCPU-hours."]}}